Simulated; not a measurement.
{"formula": "Sc2ZrGa", "space_group": "P4/mmm", "property": "orbital make-up of the electronic states", "method": {"name": "r²SCAN, with Löwdin's projections of the states", "program": "our DFT code", "known_error": "In our tests on 61 crystals, our DFT code and VASP agreed within 0.05 eV on a centre and 1 point on a share nine times in ten, but another choice of orbitals often changes a share by 10 to 60% of itself, and typically moves a centre by 0.1 eV, or by 0.3 for an early metal's d and 0.7 for a metal's p."}, "notes": ["Our DFT code projects the states on free atoms' orbitals, made orthogonal by Löwdin's method, and our own script averages over energy, so counts and shares are approximate.", "A shell's centre is the mean energy of the middle 80% of its filled states, over all its element's atoms, and its marks are the means around their 10% and 90% points. Its count includes its share of the bonds, so a formally empty shell has one too.", "Energies are from the Fermi level, and states are counted down to −17 eV. A shell may have gaps between its marks, so its centre is a mean and needn't be a level. Weight in a distant band can pull a mark far out, and the centre too.", "Densities of states are of both spins, and are converged to about 5%, except beside narrow peaks and in dips. Those at the Fermi level are averaged over about 0.1 eV, so beside a steep edge they take in its tail.", "The rest of the states lies in shells that aren't named, such as most elements' outer s, or in no orbital, as between the atoms. Most metals' empty p shells aren't projected on, so their neighbours' counts and shares take in part of that weight.", "The d shell of Sc is wide enough to take in part of the neighbours' states, so its weight in the filled states and at the Fermi level can be too high."], "values": {"filled_shells": {"Sc 3d": {"electrons_per_atom": 1.8, "centre_eV": -1.37, "lower_mark_eV": -3.9, "upper_mark_eV": -0.2}, "Zr 4d": {"electrons_per_atom": 3.2, "centre_eV": -1.08, "lower_mark_eV": -2.3, "upper_mark_eV": -0.3}, "Ga 4s": {"electrons_per_atom": 1.3, "centre_eV": -6.5, "lower_mark_eV": -8.3, "upper_mark_eV": -3.2}, "Ga 4p": {"electrons_per_atom": 2.5, "centre_eV": -2.36, "lower_mark_eV": -5.6, "upper_mark_eV": -0.7}}, "states_at_the_fermi_level_per_eV_per_atom": 0.84, "mean_states_per_eV_per_atom_in_ranges_from_the_fermi_level": {"−1.5 to 0 eV": 1.0, "−0.3 to 0 eV": 0.8, "0 to 0.3 eV": 0.95, "0 to 1.5 eV": 0.95}, "shares_at_the_fermi_level_percent": {"Sc 3d": 53, "Zr 4d": 31, "Ga 4p": 7, "Ga 4s": 1, "the rest": 9}, "states_at_the_fermi_level_per_eV_per_atom_of_its_element": {"Sc 3d": 0.88, "Zr 4d": 1.02, "Ga 4s": 0.017, "Ga 4p": 0.24}}, "structure": {"cell": {"a": 3.268, "c": 7.993}, "sites": [["Sc", "2g", 0, 0, 0.2783], ["Zr", "1c", 0.5, 0.5, 0], ["Ga", "1d", 0.5, 0.5, 0.5]], "relaxed_in": "r²SCAN", "starting_structure": "a calculated one from the Alexandria database"}, "ground_state": {"method": "r²SCAN", "program": "our DFT code", "energy_above_hull_meV_per_atom": 75, "magnetic_order": "none"}, "notes_on_the_results": {"notes": ["Within 1.5 eV of the Fermi level the density of states, per eV and atom and averaged over about 0.1 eV, is highest (1.99) at the upper end of that range. Within 1.5 eV of the Fermi level it is lowest (0.67) at +1.10 eV."]}, "run_times": {"this_property": ["Our DFT code, r²SCAN single point with density of states (4 atoms, 605 k-points, 3,600-point k-mesh for the density of states): 18 s on 4 vCPUs (AMD EPYC)."]}}